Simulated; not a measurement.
{"formula": "NaSbSeS", "space_group": "R3m", "property": "spin–orbit splittings at the band edges", "method": {"name": "r²SCAN with spin–orbit coupling", "program": "dft", "known_error": "In our tests on 11 semiconductors with no atom heavier than tellurium, r²SCAN's split-off energies were typically 5% under the measured ones (in Carrier and Wei, arXiv:cond-mat/0403409), while its gaps are usually too narrow, and its spin splittings have had only one test against measurement (Sakano et al., arXiv:1205.3005)."}, "notes": ["The bands, and so the gap, were made self-consistent with spin–orbit coupling, with no atom moved.", "Coordinates of k are in the reciprocal axes of the conventional cell.", "The remaining notes are on the crystal's structure and ground state.", "With spin–orbit coupling a gap in r²SCAN is usually too narrow, so it needn't be nearer the real one than the gap without."], "caution": "The crystal's structure or ground state is in some doubt; see the notes after the results.", "structure": {"cell": {"a": 4.042, "c": 20.616}, "sites": [["Na", "3a", 0, 0, 0], ["Sb", "3a", 0, 0, 0.4914], ["Se", "3a", 0, 0, 0.2391], ["S", "3a", 0, 0, 0.7499]], "relaxed_in": "r²SCAN", "starting_structure": "a calculated one from the Alexandria database"}, "values": {"r²SCAN_gap_without_the_coupling_eV": 1.11, "r²SCAN_gap_with_the_coupling_eV": 1.0, "valence_top_at": "near k = (0.15, 0.15, 0)", "conduction_bottom_at": "zone-boundary point k = (0, 0, 1.5)", "valence_spin_splitting_meV": 76, "conduction_spin_splitting_meV": 0, "conduction_spin_splitting_coefficient_α_eV_Å": 0.1}, "ground_state": {"method": "r²SCAN", "program": "dft", "energy_above_hull_meV_per_atom": 52, "magnetic_order": "none"}, "notes_on_the_results": {"notes": ["Without the coupling, the conduction edge at the zone-boundary point k = (0, 0, 1.5) has three levels within 1.22 eV. With it, the second pair of levels there lies 1.12 eV higher than the first, and the third 1.51 eV higher. The closest fit to one threefold level has a split-off energy of 647 meV. That doesn't count as a value, since levels so far apart may be unrelated, and fit by chance.", "Without the coupling, the valence edge isn't a threefold level that lies clear of the other bands, so it gets no split-off energy.", "Spins at the valence edge: the band's two branches lie 76 meV apart. The edge is a valley away from the k-points at which time reversal makes them meet, so it has no linear coefficient. Of such points the band comes nearest to the edge at the zone-boundary point k = (0, 0, 1.5), 276 meV lower, near which its branches part by 2αk, with α of 0.34 eV Å across [0 0 1] and next to nothing along it.", "Spins at the conduction edge: the band's two branches lie within 1 meV of each other. Near the zone-boundary point k = (0, 0, 1.5) they part by 2αk, with a linear coefficient α of 0.10 eV Å across [0 0 1] and next to nothing along it. The spins circle round the point at right angles to k, in Rashba's pattern. Their component along any one axis makes up at most 50% of their squared length, with each direction of k weighted by its splitting squared. Rashba's pattern makes up 100% of the spins' squared length, with the same weights.", "The remaining notes are on the crystal's structure and ground state.", "Without spin–orbit coupling, a narrow gap in r²SCAN of a compound of Sb, Te, Hg or Tl can be too wide as well as too narrow."]}, "run_times": {"this_property": ["r²SCAN+SOC single point with band energies (4 atoms, 108 k-points, with a search for the band edges over many further k-points): 8 s on 16 vCPUs (Intel Xeon)."]}}